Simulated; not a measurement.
{"formula": "Ti2Co3Si", "space_group": "P6_3/mmc", "property": "magnetic ground state among collinear orders", "method": {"name": "r²SCAN", "program": "dft", "known_error": "On metals of V to Ni other than oxides and halides in our tests, it told rightly whether a magnet has a net moment or is an antiferromagnet in 82 of 96, made strong magnets' net moments 14% too large on average, and gave moments to 13 of 22 that have no magnetic order. Its competing phases and elements may have used one too. Put on one zero, their energies agreed within 0.13 meV per atom in nine of ten, but about one magnetic run in fifty ended in another state."}, "notes": ["The moments are spins alone, and a site's is that within a sphere whose radius is about 0.4 of its atom's shortest bond.", "r²SCAN puts the magnetic metals Cr, Fe and Co too low in energy beside many of their compounds, so one that has been made can seem unstable, most of all where that element is among its competing phases."], "caution": "Some of these results are doubtful; see the notes after them.", "structure": {"cell": {"a": 4.785, "c": 7.295}, "sites": [["Ti", "4f", "1/3", "2/3", 0.061], ["Co", "6h", 0.8291, 0.6582, 0.25], ["Si", "2a", 0, 0, 0]], "relaxed_in": "r²SCAN", "starting_structure": "a calculated one from the Open Quantum Materials Database"}, "values": {"magnetic_order": "ferromagnetic", "kind_of_order_is_decided_in_this_method": false, "net_moment_μB_per_formula_unit": 0.12, "magnetisation_T": 0.019, "site_moments_μB": {"Ti": -0.04, "Co": 0.08}, "spin_polarisation_at_fermi_level_percent": -8, "list_of_orders": [{"order": "parallel spins (0.2 μB on Co)", "energy_meV_per_magnetic_atom": 0}, {"order": "no moments", "energy_meV_per_magnetic_atom": 0.3}]}, "ground_state": {"method": "r²SCAN", "program": "dft", "energy_above_hull_meV_per_atom": 94}, "notes_on_the_results": {"notes": ["By their coarse meshes of k-points, the list's energies can be several meV off.", "The polarisation is averaged over about 0.1 eV, and is negative since it favours the minority spin.", "The magnetic order is undecided, since the lowest states are too close to rank with confidence. The values are for one of them. DFT often gives a metal weak moments that the real one lacks, so this one's may not be real.", "This is the lowest state found from 12 collinear starts. The list's distances and energies, per Co, are from rougher runs with fewer k-points, on the structure relaxed from parallel spins. With the two compared states relaxed and with the full k-points, the best other state lies within 0.1 meV per Co of it."]}}